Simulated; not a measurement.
{"formula": "C4H12N2O10Se2V2", "space_group": "P2_1/c", "property": "relaxed structure and formation energy", "method": {"name": "r²SCAN+rVV10", "program": "dft", "known_error": "On molecular and organic crystals with hydrogen in our tests, none with a Hubbard U, it put 14 formation energies 0.1 eV per atom below their measured enthalpies, and made volumes 5% too small, on average."}, "notes": ["The hull is built from a list of measured and predicted phases of these elements, in the same method. Most of those were relaxed by a learned potential and then loosely by DFT, which in a few left the potential's cell as it was.", "In our tests the cohesive energies of 22 transition metals missed by 0.4 eV per atom on average, and a compound carries its elements' errors in proportion.", "The formation energy leaves out zero-point energy, which matters with so much hydrogen, and in our tests those of compounds rich in N–H bonds lay 0.06 to 0.19 eV per atom below their measured enthalpies.", "An organic compound can lie far above the hull and still keep, since its bonds change only over high barriers.", "The groups are judged by their atoms' distances, and leave out bonds to metals.", "A label such as H1 counts that element's sites, in the structure's order.", "Our list of phases has no other structure of this formula, so none was compared.", "The gap in r²SCAN+rVV10 is typically 20 to 30% too narrow, by our tests."], "values": {"formation_energy_eV_per_atom": -0.906, "energy_above_hull_meV_per_atom": 232, "cohesive_energy_eV_per_atom": 4.41, "band_gap_eV": 3.11, "gap_is_direct": false, "least_direct_gap_eV": 3.17, "density_g_per_cm3": 2.88, "volume_Å3_per_atom": 9.16, "magnetic_order": "none", "covalent_groups_of_non_metals_per_formula_unit": {"C4H12N2": 1, "SeO3": 2}, "dimensions_of_bonding": 2, "is_polar": false, "nearest_neighbours_Å": {"N–H": 1.04, "H–C": 1.09, "V–O": 1.62, "O–Se": 1.69, "H–O": 1.73}, "neighbours": {"N": "2 H at 1.04 Å (103° apart) and 2 C at 1.49 Å (C–N–C 112°)", "H1, H2, H3 and H4": "1 C at 1.09 Å", "H5": "1 N at 1.04 Å, facing 1 O at 1.75 Å (N–H···O 162°)", "H6": "1 N at 1.04 Å, facing 1 O at 1.73 Å (N–H···O 156°)", "V": "6 O (2 at 1.62 to 1.66 and 4 at 1.96 to 2.22 Å, the nearest two 106° apart) [VO₆ octahedron, uneven bonds, angles 79 to 106°]", "C1 and C2": "2 H at 1.09 Å (109 to 110° apart), 1 N at 1.49 Å and 1 C at 1.51 Å (N–C–C 110°)", "O1": "1 V at 1.62 Å", "O2 and O3": "1 Se at 1.69 to 1.73 Å and 1 V at 1.96 to 2.19 Å (Se–O–V 117 to 125°)", "O4": "1 H at 1.73 Å (bonded to another atom), 1 Se at 1.74 Å and 1 V at 1.96 Å (Se–O–V 132°)", "O5": "2 V at 1.66 and 2.22 Å (97° apart)", "Se": "3 O (1 at 1.69, 1 at 1.73 and 1 at 1.74 Å) [SeO₃ trigonal pyramid]"}, "shortest_distances_of_other_pairs_Å": {"V–V": 2.94}, "lowest_mixture_of_other_formulas": [{"formula": "(NH4)4(CO3)(HCO3)2·H2O", "space_group": "Fmm2", "share_of_atoms": 0.385, "formation_energy_eV_per_atom": -0.915, "structure_is_from": "the Materials Project"}, {"formula": "V3O5(OH)", "space_group": "P2_1/c", "share_of_atoms": 0.208, "formation_energy_eV_per_atom": -2.485, "structure_is_by_analogy": true}, {"formula": "NH4HCO3", "space_group": "Pccn", "share_of_atoms": 0.208, "formation_energy_eV_per_atom": -0.965, "structure_is_from": "the Materials Project"}, {"formula": "C", "share_of_atoms": 0.073}, {"formula": "H2O", "space_group": "R-3", "share_of_atoms": 0.062, "formation_energy_eV_per_atom": -1.067, "structure_is_from": "the Materials Project"}, {"formula": "Se", "share_of_atoms": 0.062}], "energy_above_that_mixture_meV_per_atom": 232}, "measured": ["Measured at 100 K: a = 10.088 Å, b = 6.205 Å, c = 10.676 Å and β = 116.57° (Xu et al., Molecular Systems Design & Engineering, 2018; COD 1553658). The relaxed volume is 1.9% smaller. In the measured cell, the relaxed fractional coordinates put every atom but H within 0.04 Å of its measured place, and every H within 0.18 Å. A measured place of H is often rough, above all where it was found with X-rays, which hardly see H and put it too near the atom that it is bonded to.", "Measured: volume 9.34 Å³/atom (100 K, diffraction)."], "structure": {"cell": {"a": 10.071, "b": 6.117, "c": 10.606, "beta": 116.2}, "sites": [["N", "4e", 0.1514, 0.0391, 0.0346], ["H", "4e", 0.0016, 0.1389, 0.8337], ["H", "4e", 0.0365, 0.1898, 0.5565], ["H", "4e", 0.1035, 0.6008, 0.3389], ["H", "4e", 0.1625, 0.1857, 0.2173], ["H", "4e", 0.2062, 0.6006, 0.5896], ["H", "4e", 0.2367, 0.1375, 0.0374], ["V", "4e", 0.3497, 0.5264, 0.9875], ["C", "4e", 0.044, 0.5154, 0.3881], ["C", "4e", 0.0787, 0.1553, 0.1106], ["O", "4e", 0.1723, 0.014, 0.4166], ["O", "4e", 0.3385, 0.693, 0.1648], ["O", "4e", 0.3568, 0.6745, 0.4243], ["O", "4e", 0.4034, 0.2244, 0.6159], ["O", "4e", 0.4106, 0.0876, 0.3804], ["Se", "4e", 0.4483, 0.5955, 0.327]], "relaxed_in": "r²SCAN+rVV10", "before_relaxation": {"source": "a measured one from the Crystallography Open Database", "space_group": "P2_1/c", "cell": {"a": 10.088, "b": 6.205, "c": 10.676, "beta": 116.57}, "sites": [["N", "4e", 0.1527, 0.0393, 0.0369], ["H", "4e", 0.0059, 0.1175, 0.8418], ["H", "4e", 0.038, 0.2124, 0.5636], ["H", "4e", 0.0972, 0.5888, 0.347], ["H", "4e", 0.149, 0.1821, 0.2032], ["H", "4e", 0.2, 0.577, 0.5853], ["H", "4e", 0.225, 0.117, 0.038], ["V", "4e", 0.3496, 0.5267, 0.9884], ["C", "4e", 0.0458, 0.5146, 0.3899], ["C", "4e", 0.0776, 0.1535, 0.1106], ["O", "4e", 0.1716, 0.0137, 0.4166], ["O", "4e", 0.338, 0.6937, 0.164], ["O", "4e", 0.3558, 0.6779, 0.4221], ["O", "4e", 0.4048, 0.2229, 0.6172], ["O", "4e", 0.408, 0.0885, 0.3806], ["Se", "4e", 0.4472, 0.6008, 0.3268]]}}, "notes_on_the_results": {"notes": ["DFT reaches this structure both by itself and after a learned potential has taken the relaxation's first steps. No distortion of lower symmetry was looked for, except any that an order of spins or orbitals brings, so the crystal may be unstable against one.", "The strongest bonds, judged by their lengths, form layers and separate C₄H₁₂N₂ groups, and the shortest contact between those is H–O at 1.73 Å. Between atoms other than H it is N–O at 2.71 Å.", "The formation energy is relative to N₂ molecules, H₂ molecules, bcc V, graphite, O₂ molecules and trigonal Se.", "The relaxed crystal is itself among the listed phases, and the Materials Project or the COD lists a sample in its space group.", "No moments survive from a start with parallel spins.", "The band gap is indirect, from a point near k = (0.47, 0.45, −0.03) to a point near k = (0, 0.18, 0). The least direct gap lies at a point near k = (0.3, 0.35, 0). Here k is in the reciprocal axes of the conventional cell."]}, "run_times": {"relaxation_and_ground_state": ["The learned potential PET-OMat, first guess at the structure, which DFT may not use (64 atoms): 24 s on 4 vCPUs (AMD EPYC).", "r²SCAN+rVV10 single point, 2 runs (64 atoms, spin-polarised): 68 s (24 k-points) and 2.2 min (16 k-points) on 16 vCPUs.", "r²SCAN+rVV10 relaxation, 4 runs (64 atoms): from 32 s (12 k-points, 3 steps) to 7.5 min (16 k-points, 13 steps) on 16 vCPUs, summing to 11 min.", "r²SCAN+rVV10 single point with band energies, 3 runs (64 atoms, 24 k-points): from 65 s (bands at 57 k-points) to 77 s (bands at 46 k-points) on 16 vCPUs, summing to 3.5 min.", "Together these used 4.9 vCPU-hours."]}}